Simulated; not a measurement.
{"formula": "BaGaAlS4", "space_group": "P4/nbm", "property": "dielectric response", "method": {"name": "r²SCAN perturbation theory for the field, and r²SCAN+rVV10 finite displacements for the vibrations, at 0 K", "program": "dft", "known_error": "In our tests against measurements, in r²SCAN, electronic permittivities of main-group and closed-shell compounds were typically 4% too high (65 crystals), and static ones under 20 were 4% off (85, mostly measured at room temperature)."}, "notes": ["The indices and the reflectance, at normal incidence, hold well below the gap and above the vibrations, and the polarisability is by Clausius and Mossotti's relation. A single permittivity is a mean over directions, and the single index and the reflectance follow from the mean electronic permittivity. The principal indices are listed lowest first, and the birefringence is their spread.", "Tensors have x along a and y in the plane of a and b, and a Born tensor is that of the atom at its site's listed position, with a row for each direction of the field.", "The listed frequencies are harmonic, at Γ and transverse, with each degenerate set given once. Stability away from Γ wasn't calculated.", "The remaining notes are on the crystal's structure and ground state.", "The gap in r²SCAN+rVV10 is typically 20 to 30% too narrow, by our tests."], "structure": {"origin_choice": 2, "cell": {"a": 7.745, "c": 5.927}, "sites": [["Ba", "2a", 0.25, 0.25, 0], ["Ga", "2d", 0.75, 0.25, 0.5], ["Al", "2c", 0.75, 0.25, 0], ["S", "8m", 0.0925, 0.9075, 0.2464]], "relaxed_in": "r²SCAN+rVV10", "starting_structure": "a calculated one, made by putting other elements into a structure from the Materials Project or the Crystallography Open Database and relaxing it with the learned potential PET-OMat"}, "values": {"static_permittivity": 7.8, "electronic_permittivity": 4.39, "ionic_permittivity": 3.41, "refractive_index": 2.1, "principal_refractive_indices": [2.051, 2.051, 2.182], "birefringence": 0.132, "reflectance_below_the_gap": 0.125, "electronic_polarisability_Å3_per_formula_unit": 22.5, "static_permittivity_tensor": [[7.27, 0, 0], [0, 7.27, 0], [0, 0, 8.87]], "electronic_permittivity_tensor": [[4.21, 0, 0], [0, 4.21, 0], [0, 0, 4.76]], "born_charges_e": [{"site": "Ba", "mean": 2.64, "tensor": [[2.99, 0, 0], [0, 2.99, 0], [0, 0, 1.94]]}, {"site": "Ga", "mean": 2.61, "tensor": [[2.0, 0, 0], [0, 2.0, 0], [0, 0, 3.84]]}, {"site": "Al", "mean": 2.18, "tensor": [[1.82, 0, 0], [0, 1.82, 0], [0, 0, 2.89]]}, {"site": "S", "mean": -1.86, "tensor": [[-1.7, 0.29, -0.26], [0.29, -1.7, 0.26], [-0.18, 0.18, -2.17]]}], "infrared_active_frequencies_cm-1": [80, 105, 145, 207, 245, 302, 332, 431, 480], "permittivity_that_each_adds": [0.46, 0.72, 0.38, 0.39, 0.18, 0.22, 0.64, 0.34, 0.09], "other_optical_frequencies_cm-1": [37, 60, 88, 116, 128, 145, 151, 179, 200, 200, 241, 307, 319, 320, 347, 358, 361, 456, 477], "highest_polar_longitudinal_frequency_cm-1": 501}, "ground_state": {"method": "r²SCAN+rVV10", "program": "dft", "energy_above_hull_meV_per_atom": 12, "magnetic_order": "none"}, "notes_on_the_results": {"notes": ["Of the 3.41 that the ions add to the mean permittivity, 0.72 comes from the vibration at 105 cm⁻¹ (kinetic energy 47% Ba, 39% Ga and 14% S), 0.64 from that at 332 cm⁻¹ (67% S, 20% Ga and 13% Al) and 0.46 from that at 80 cm⁻¹ (61% Ba and 22% S). The polar vibrations' mean frequency, weighted by what each adds and taken over inverse squares, is 139 cm⁻¹.", "The lowest optical vibration's kinetic energy is 89% Ba and 11% S, and the highest one's 65% Al and 29% S.", "The structure's symmetry forbids piezoelectricity."]}, "run_times": {"this_property": ["r²SCAN+rVV10 finite-difference Γ-point phonons with their ground state (14 atoms, 36 k-points): 35 s on 16 vCPUs (AMD EPYC).", "r²SCAN DFPT permittivity and Born charges with their ground state (14 atoms, 36 k-points, further k-points of its own for the field's response): 13 s on 16 vCPUs (AMD EPYC).", "Together these used 13 vCPU-minutes."]}}